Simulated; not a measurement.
{"formula": "TlIn2WF8", "space_group": "C2/m", "property": "magnetic ground state among collinear orders", "method": {"name": "r²SCAN+U (U = 3 eV on W)", "program": "dft", "known_error": "On oxides and halides with a U in our tests, it told rightly whether a magnet has a net moment or is an antiferromagnet in 158 of 184, missed measured ordered moments by 0.3 μB on average, and gave an order to 10 of 11 that really have none. Its competing phases and elements may have used any of our builds. Put on one zero, their energies agreed within 0.13 meV per atom in nine of ten, but about one magnetic run in fifty ended in another state."}, "notes": ["The moments are spins alone, and a site's is that within a sphere whose radius is about 0.4 of its atom's shortest bond. That holds only a third to three quarters of a 4d or 5d ion's spin.", "A label such as F3 counts that element's sites, in the structure's order.", "The values with spin–orbit coupling rest on a further run, with no atom moved and the spins started along c. All the others leave it out.", "The gap in r²SCAN+U may be too narrow, but a U on Mo or W can also open a gap in a crystal that is really a metal.", "The magnetic orders were compared without spin–orbit coupling, which is strong on W, and can change which is lowest."], "caution": "Some of these results are doubtful; see the notes after them.", "values": {"magnetic_order": "antiferromagnetic", "kind_of_order_is_decided_in_this_method": true, "net_moment_μB_per_formula_unit": 0.0, "site_moments_μB": {"In": [0.07, -0.07], "W": [0.92, -0.92], "F3": [0.03, -0.03]}, "with_spin_orbit": {"sizes_of_spin_moments_μB": {"W": 0.91}}, "without_it_on_the_same_k_points": {"sizes_of_spin_moments_μB": {"W": 0.93}}, "list_of_orders": [{"order": "the ground state's order (spins opposed in all of the W–W pairs at 5.61 Å and all at 6.97 Å)", "energy_meV_per_magnetic_atom": -48}, {"order": "spins opposed in none of the W–W pairs at 5.61 Å and all at 6.97 Å", "energy_meV_per_magnetic_atom": -46}, {"order": "spins opposed in half of the W–W pairs at 5.61 Å and all at 6.97 Å", "energy_meV_per_magnetic_atom": 0.0}, {"order": "parallel spins", "energy_meV_per_magnetic_atom": 0}]}, "structure": {"cell": {"a": 7.982, "b": 7.874, "c": 6.98, "beta": 99.96}, "sites": [["Tl", "2a", 0, 0, 0], ["In", "4i", 0.49, 0, 0.7336], ["W", "2c", 0, 0, 0.5], ["F", "4g", 0, 0.3432, 0], ["F", "4i", 0.2109, 0, 0.7146], ["F", "8j", 0.104, 0.1753, 0.3621]], "relaxed_in": "r²SCAN+U (U = 3 eV on W)", "starting_structure": "a calculated one from the Alexandria database"}, "ground_state": {"method": "r²SCAN+U", "program": "dft", "energy_above_hull_meV_per_atom": 184}, "notes_on_the_results": {"notes": ["By their coarse meshes of k-points, the list's energies can be several meV off.", "The crystal's relaxation began in space group P-1 with 12 atoms in the primitive cell, and ended within 0.03 Å of the higher symmetry of space group C2/m.", "The lowest calculated mixture of competing phases rests on the fitted energy of W, with which that metal's compounds are usually off by 0.1 eV for each of its atoms, and seldom by over 0.3. Alloys and other metal-rich compounds of W are left out in r²SCAN+U, and one of them might lower the mixture.", "Spins are opposed in all of the W–W pairs at 5.61 Å and in all at 6.98 Å.", "This is the lowest state found from 11 collinear starts. The list's distances and energies, per W, are from rougher runs with fewer k-points, on the structure relaxed from parallel spins. With the two compared states relaxed and with the full k-points, this state lies 50 meV per W below parallel spins. The list leaves out further states, from +0.1 up. In the list, the state at 0 is a metal.", "The electrons with a U may settle in several states, and this is the lowest that a search found in this cell."]}}